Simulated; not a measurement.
{"series": "A molecule breaks one of a surface atom's bonds (the etchant: HF; the proton's relay: a group of the surface; the atom's end groups: (OH); the atom's bonds to the solid: 3; the kind of bond: an end group's)", "what_changes": "the surface and its site", "about": "These values are gathered from the members' own records, and the series may have further members that aren't given here. A pair of members is compared in the methods that have both. The methods disagree on it if two put it in opposite orders, each by more than any stated margin, and it's otherwise too close to tell if one is within that margin. Signs are counted likewise. A percentage is null where the mean size is within the margin. Agreement between methods doesn't show that they're right.", "quantities": [{"quantity": "the barrier from the lowest earlier minimum on the surface to the saddle, in eV", "methods_and_checks": ["Plane-wave PAW DFT on slabs in the DFT code, with no zero-point terms. A learned potential proposed the structures, r²SCAN+rVV10 converged them, and any other method is a single point on those. Where 17 saddles from the same search were set against experiments, mostly for small molecules on silicon and metals, r²SCAN+rVV10's energy from the gas was off by 0.38 eV on average (70% of their mean size), and too low in 16. Against seven measured activation energies of eliminations from silanes, halodisilanes and germanes in the gas, r²SCAN+rVV10 with zero-point terms was off by 0.18 eV on average (8%), and missed our mark on the changes between like reactions (0.28 eV off, or about 100% of their mean size). On those molecules ωB97M-V (7%) and CCSD(T) (5%) met our marks. The highest step of one atom's removal didn't predict the measured activation energies of eight whole etches of Si and SiO₂, and missed our mark. Three of those, all by halogens or their atoms, had a stage for which no path to a stable product was found, and the other five were off by 0.8 eV on average (about 80%). RPBE has no dispersion term, so can put a state that dispersion binds, as it does a large adsorbed molecule, far too high. The methods' agreement is therefore also counted without it. A value “on a cluster” is a hybrid's on the slab, corrected to the named method on a cluster that is cut from it, and so isn't independent of that hybrid's."], "members": [{"member": "amorphous SiO₂ with 4.1 OH per nm²; site 1; (*O)₃Si(OH); bond to OH", "note": "Its own record lists a doubt.", "r²SCAN+rVV10": 0.69, "CCSD(T) on a cluster": 0.85, "HSE06-D3(BJ)": 0.86, "rev-vdW-DF2": 0.74, "RPBE": 0.96, "ωB97M-V": 0.77}, {"member": "amorphous SiO₂ with 4.1 OH per nm²; site 3; (*O)₃Si(OH); bond to OH", "note": "Its own record lists a doubt.", "r²SCAN+rVV10": 1.59, "CCSD(T) on a cluster": 1.76, "HSE06-D3(BJ)": 1.75, "rev-vdW-DF2": 1.6, "RPBE": 1.83, "ωB97M-V": 1.65}, {"member": "α-cristobalite SiO₂(101) with 4.9 single silanols per nm²; site 1; (*O)₃Si(OH); bond to OH", "r²SCAN+rVV10": 1.75, "CCSD(T) on a cluster": 1.92, "HSE06-D3(BJ)": 1.95, "rev-vdW-DF2": 1.77, "RPBE": 2.16, "ωB97M-V": 1.8}], "agreement": {"margin": 0.03, "all methods but CCSD(T) on a cluster and RPBE": {"on_each_member's_sign": {"agree": 3, "disagree": 0}, "on_each_pair's_order": {"agree": 3, "disagree": 0}}, "all methods": {"on_each_member's_sign": {"agree": 3, "disagree": 0}, "on_each_pair's_order": {"agree": 3, "disagree": 0}}, "HSE06-D3(BJ) against r²SCAN+rVV10": {"on_each_member's_sign": {"agree": 3, "disagree": 0}, "on_each_pair's_order": {"agree": 3, "disagree": 0}, "mean_difference": 0.177, "mean_absolute_difference_as_percent_of_the_mean_size": 13.2, "mean_absolute_difference_in_changes_between_members_as_percent_of_their_mean_size": 3.8}, "rev-vdW-DF2 against r²SCAN+rVV10": {"on_each_member's_sign": {"agree": 3, "disagree": 0}, "on_each_pair's_order": {"agree": 3, "disagree": 0}, "mean_difference": 0.0267, "mean_absolute_difference_as_percent_of_the_mean_size": 2.0, "mean_absolute_difference_in_changes_between_members_as_percent_of_their_mean_size": 3.8}, "ωB97M-V against r²SCAN+rVV10": {"on_each_member's_sign": {"agree": 3, "disagree": 0}, "on_each_pair's_order": {"agree": 3, "disagree": 0}, "mean_difference": 0.0633, "mean_absolute_difference_as_percent_of_the_mean_size": 4.7, "mean_absolute_difference_in_changes_between_members_as_percent_of_their_mean_size": 2.8}, "CCSD(T) on a cluster against r²SCAN+rVV10": {"on_each_member's_sign": {"agree": 3, "disagree": 0}, "on_each_pair's_order": {"agree": 3, "disagree": 0}, "mean_difference": 0.167, "mean_absolute_difference_as_percent_of_the_mean_size": 12.4, "mean_absolute_difference_in_changes_between_members_as_percent_of_their_mean_size": 0.9}, "RPBE against r²SCAN+rVV10": {"on_each_member's_sign": {"agree": 3, "disagree": 0}, "on_each_pair's_order": {"agree": 3, "disagree": 0}, "mean_difference": 0.307, "mean_absolute_difference_as_percent_of_the_mean_size": 22.8, "mean_absolute_difference_in_changes_between_members_as_percent_of_their_mean_size": 16.0}}}, {"quantity": "the largest rise on the whole way from the reactants to the products, any desorption included, in eV", "methods_and_checks": ["Plane-wave PAW DFT on slabs in the DFT code, with no zero-point terms. A learned potential proposed the structures, r²SCAN+rVV10 converged them, and any other method is a single point on those. Where 17 saddles from the same search were set against experiments, mostly for small molecules on silicon and metals, r²SCAN+rVV10's energy from the gas was off by 0.38 eV on average (70% of their mean size), and too low in 16. Against seven measured activation energies of eliminations from silanes, halodisilanes and germanes in the gas, r²SCAN+rVV10 with zero-point terms was off by 0.18 eV on average (8%), and missed our mark on the changes between like reactions (0.28 eV off, or about 100% of their mean size). On those molecules ωB97M-V (7%) and CCSD(T) (5%) met our marks. The highest step of one atom's removal didn't predict the measured activation energies of eight whole etches of Si and SiO₂, and missed our mark. Three of those, all by halogens or their atoms, had a stage for which no path to a stable product was found, and the other five were off by 0.8 eV on average (about 80%). RPBE has no dispersion term, so can put a state that dispersion binds, as it does a large adsorbed molecule, far too high. The methods' agreement is therefore also counted without it. A value “on a cluster” is a hybrid's on the slab, corrected to the named method on a cluster that is cut from it, and so isn't independent of that hybrid's."], "members": [{"member": "amorphous SiO₂ with 4.1 OH per nm²; site 1; (*O)₃Si(OH); bond to OH", "note": "Its own record lists a doubt.", "r²SCAN+rVV10": 0.69, "CCSD(T) on a cluster": 0.85, "HSE06-D3(BJ)": 0.86, "rev-vdW-DF2": 0.74, "RPBE": 0.96, "ωB97M-V": 0.77}, {"member": "amorphous SiO₂ with 4.1 OH per nm²; site 3; (*O)₃Si(OH); bond to OH", "note": "Its own record lists a doubt.", "r²SCAN+rVV10": 1.59, "CCSD(T) on a cluster": 1.76, "HSE06-D3(BJ)": 1.75, "rev-vdW-DF2": 1.6, "RPBE": 1.83, "ωB97M-V": 1.65}, {"member": "α-cristobalite SiO₂(101) with 4.9 single silanols per nm²; site 1; (*O)₃Si(OH); bond to OH", "r²SCAN+rVV10": 1.75, "CCSD(T) on a cluster": 1.92, "HSE06-D3(BJ)": 1.95, "rev-vdW-DF2": 1.77, "RPBE": 2.16, "ωB97M-V": 1.8}], "agreement": {"margin": 0.03, "all methods but CCSD(T) on a cluster and RPBE": {"on_each_member's_sign": {"agree": 3, "disagree": 0}, "on_each_pair's_order": {"agree": 3, "disagree": 0}}, "all methods": {"on_each_member's_sign": {"agree": 3, "disagree": 0}, "on_each_pair's_order": {"agree": 3, "disagree": 0}}, "HSE06-D3(BJ) against r²SCAN+rVV10": {"on_each_member's_sign": {"agree": 3, "disagree": 0}, "on_each_pair's_order": {"agree": 3, "disagree": 0}, "mean_difference": 0.177, "mean_absolute_difference_as_percent_of_the_mean_size": 13.2, "mean_absolute_difference_in_changes_between_members_as_percent_of_their_mean_size": 3.8}, "rev-vdW-DF2 against r²SCAN+rVV10": {"on_each_member's_sign": {"agree": 3, "disagree": 0}, "on_each_pair's_order": {"agree": 3, "disagree": 0}, "mean_difference": 0.0267, "mean_absolute_difference_as_percent_of_the_mean_size": 2.0, "mean_absolute_difference_in_changes_between_members_as_percent_of_their_mean_size": 3.8}, "ωB97M-V against r²SCAN+rVV10": {"on_each_member's_sign": {"agree": 3, "disagree": 0}, "on_each_pair's_order": {"agree": 3, "disagree": 0}, "mean_difference": 0.0633, "mean_absolute_difference_as_percent_of_the_mean_size": 4.7, "mean_absolute_difference_in_changes_between_members_as_percent_of_their_mean_size": 2.8}, "CCSD(T) on a cluster against r²SCAN+rVV10": {"on_each_member's_sign": {"agree": 3, "disagree": 0}, "on_each_pair's_order": {"agree": 3, "disagree": 0}, "mean_difference": 0.167, "mean_absolute_difference_as_percent_of_the_mean_size": 12.4, "mean_absolute_difference_in_changes_between_members_as_percent_of_their_mean_size": 0.9}, "RPBE against r²SCAN+rVV10": {"on_each_member's_sign": {"agree": 3, "disagree": 0}, "on_each_pair's_order": {"agree": 3, "disagree": 0}, "mean_difference": 0.307, "mean_absolute_difference_as_percent_of_the_mean_size": 22.8, "mean_absolute_difference_in_changes_between_members_as_percent_of_their_mean_size": 16.0}}}, {"quantity": "the saddle's energy from the gas, in eV", "methods_and_checks": ["Plane-wave PAW DFT on slabs in the DFT code, with no zero-point terms. A learned potential proposed the structures, r²SCAN+rVV10 converged them, and any other method is a single point on those. Where 17 saddles from the same search were set against experiments, mostly for small molecules on silicon and metals, r²SCAN+rVV10's energy from the gas was off by 0.38 eV on average (70% of their mean size), and too low in 16. Against seven measured activation energies of eliminations from silanes, halodisilanes and germanes in the gas, r²SCAN+rVV10 with zero-point terms was off by 0.18 eV on average (8%), and missed our mark on the changes between like reactions (0.28 eV off, or about 100% of their mean size). On those molecules ωB97M-V (7%) and CCSD(T) (5%) met our marks. The highest step of one atom's removal didn't predict the measured activation energies of eight whole etches of Si and SiO₂, and missed our mark. Three of those, all by halogens or their atoms, had a stage for which no path to a stable product was found, and the other five were off by 0.8 eV on average (about 80%). RPBE has no dispersion term, so can put a state that dispersion binds, as it does a large adsorbed molecule, far too high. The methods' agreement is therefore also counted without it. A value “on a cluster” is a hybrid's on the slab, corrected to the named method on a cluster that is cut from it, and so isn't independent of that hybrid's."], "members": [{"member": "amorphous SiO₂ with 4.1 OH per nm²; site 1; (*O)₃Si(OH); bond to OH", "note": "Its own record lists a doubt.", "r²SCAN+rVV10": -0.09, "CCSD(T) on a cluster": 0.17, "HSE06-D3(BJ)": 0.12, "rev-vdW-DF2": 0.0, "RPBE": 0.5, "ωB97M-V": 0.07}, {"member": "amorphous SiO₂ with 4.1 OH per nm²; site 3; (*O)₃Si(OH); bond to OH", "note": "Its own record lists a doubt.", "r²SCAN+rVV10": 0.83, "CCSD(T) on a cluster": 1.11, "HSE06-D3(BJ)": 1.03, "rev-vdW-DF2": 0.88, "RPBE": 1.39, "ωB97M-V": 0.98}, {"member": "α-cristobalite SiO₂(101) with 4.9 single silanols per nm²; site 1; (*O)₃Si(OH); bond to OH", "r²SCAN+rVV10": 1.03, "CCSD(T) on a cluster": 1.31, "HSE06-D3(BJ)": 1.27, "rev-vdW-DF2": 1.12, "RPBE": 1.76, "ωB97M-V": 1.17}], "agreement": {"margin": 0.03, "all methods but CCSD(T) on a cluster and RPBE": {"on_each_member's_sign": {"agree": 2, "disagree": 1}, "on_each_pair's_order": {"agree": 3, "disagree": 0}}, "all methods": {"on_each_member's_sign": {"agree": 2, "disagree": 1}, "on_each_pair's_order": {"agree": 3, "disagree": 0}}, "HSE06-D3(BJ) against r²SCAN+rVV10": {"on_each_member's_sign": {"agree": 2, "disagree": 1}, "on_each_pair's_order": {"agree": 3, "disagree": 0}, "mean_difference": 0.217, "mean_absolute_difference_as_percent_of_the_mean_size": 33.3, "mean_absolute_difference_in_changes_between_members_as_percent_of_their_mean_size": 3.6}, "rev-vdW-DF2 against r²SCAN+rVV10": {"on_each_member's_sign": {"agree": 2, "disagree": 0, "too_close_to_tell": 1}, "on_each_pair's_order": {"agree": 3, "disagree": 0}, "mean_difference": 0.0767, "mean_absolute_difference_as_percent_of_the_mean_size": 11.8, "mean_absolute_difference_in_changes_between_members_as_percent_of_their_mean_size": 3.6}, "ωB97M-V against r²SCAN+rVV10": {"on_each_member's_sign": {"agree": 2, "disagree": 1}, "on_each_pair's_order": {"agree": 3, "disagree": 0}, "mean_difference": 0.15, "mean_absolute_difference_as_percent_of_the_mean_size": 23.1, "mean_absolute_difference_in_changes_between_members_as_percent_of_their_mean_size": 1.8}, "CCSD(T) on a cluster against r²SCAN+rVV10": {"on_each_member's_sign": {"agree": 2, "disagree": 1}, "on_each_pair's_order": {"agree": 3, "disagree": 0}, "mean_difference": 0.273, "mean_absolute_difference_as_percent_of_the_mean_size": 42.1, "mean_absolute_difference_in_changes_between_members_as_percent_of_their_mean_size": 1.8}, "RPBE against r²SCAN+rVV10": {"on_each_member's_sign": {"agree": 2, "disagree": 1}, "on_each_pair's_order": {"agree": 3, "disagree": 0}, "mean_difference": 0.627, "mean_absolute_difference_as_percent_of_the_mean_size": 96.4, "mean_absolute_difference_in_changes_between_members_as_percent_of_their_mean_size": 15.2}}}, {"quantity": "the adsorption energy, in eV", "methods_and_checks": ["Plane-wave PAW DFT on slabs in the DFT code, with no zero-point terms. A learned potential proposed the structures, r²SCAN+rVV10 converged them, and any other method is a single point on those. Where 17 saddles from the same search were set against experiments, mostly for small molecules on silicon and metals, r²SCAN+rVV10's energy from the gas was off by 0.38 eV on average (70% of their mean size), and too low in 16. Against seven measured activation energies of eliminations from silanes, halodisilanes and germanes in the gas, r²SCAN+rVV10 with zero-point terms was off by 0.18 eV on average (8%), and missed our mark on the changes between like reactions (0.28 eV off, or about 100% of their mean size). On those molecules ωB97M-V (7%) and CCSD(T) (5%) met our marks. The highest step of one atom's removal didn't predict the measured activation energies of eight whole etches of Si and SiO₂, and missed our mark. Three of those, all by halogens or their atoms, had a stage for which no path to a stable product was found, and the other five were off by 0.8 eV on average (about 80%). RPBE has no dispersion term, so can put a state that dispersion binds, as it does a large adsorbed molecule, far too high. The methods' agreement is therefore also counted without it. A value “on a cluster” is a hybrid's on the slab, corrected to the named method on a cluster that is cut from it, and so isn't independent of that hybrid's."], "members": [{"member": "amorphous SiO₂ with 4.1 OH per nm²; site 1; (*O)₃Si(OH); bond to OH", "note": "Its own record lists a doubt.", "r²SCAN+rVV10": -0.78, "CCSD(T) on a cluster": -0.68, "HSE06-D3(BJ)": -0.74, "rev-vdW-DF2": -0.74, "RPBE": -0.46, "ωB97M-V": -0.7}, {"member": "amorphous SiO₂ with 4.1 OH per nm²; site 3; (*O)₃Si(OH); bond to OH", "note": "Its own record lists a doubt.", "r²SCAN+rVV10": -0.76, "CCSD(T) on a cluster": -0.65, "HSE06-D3(BJ)": -0.72, "rev-vdW-DF2": -0.72, "RPBE": -0.44, "ωB97M-V": -0.66}, {"member": "α-cristobalite SiO₂(101) with 4.9 single silanols per nm²; site 1; (*O)₃Si(OH); bond to OH", "r²SCAN+rVV10": -0.72, "CCSD(T) on a cluster": -0.61, "HSE06-D3(BJ)": -0.67, "rev-vdW-DF2": -0.65, "RPBE": -0.4, "ωB97M-V": -0.63}], "agreement": {"margin": 0.03, "all methods but CCSD(T) on a cluster and RPBE": {"on_each_member's_sign": {"agree": 3, "disagree": 0}, "on_each_pair's_order": {"agree": 1, "disagree": 0, "too_close_to_tell": 2}}, "all methods": {"on_each_member's_sign": {"agree": 3, "disagree": 0}, "on_each_pair's_order": {"agree": 1, "disagree": 0, "too_close_to_tell": 2}}, "HSE06-D3(BJ) against r²SCAN+rVV10": {"on_each_member's_sign": {"agree": 3, "disagree": 0}, "on_each_pair's_order": {"agree": 2, "disagree": 0, "too_close_to_tell": 1}, "mean_difference": 0.0433, "mean_absolute_difference_as_percent_of_the_mean_size": 5.8, "mean_absolute_difference_in_changes_between_members_as_percent_of_their_mean_size": 16.7}, "rev-vdW-DF2 against r²SCAN+rVV10": {"on_each_member's_sign": {"agree": 3, "disagree": 0}, "on_each_pair's_order": {"agree": 2, "disagree": 0, "too_close_to_tell": 1}, "mean_difference": 0.05, "mean_absolute_difference_as_percent_of_the_mean_size": 6.6, "mean_absolute_difference_in_changes_between_members_as_percent_of_their_mean_size": 50.0}, "ωB97M-V against r²SCAN+rVV10": {"on_each_member's_sign": {"agree": 3, "disagree": 0}, "on_each_pair's_order": {"agree": 1, "disagree": 0, "too_close_to_tell": 2}, "mean_difference": 0.09, "mean_absolute_difference_as_percent_of_the_mean_size": 11.9, "mean_absolute_difference_in_changes_between_members_as_percent_of_their_mean_size": 33.3}, "CCSD(T) on a cluster against r²SCAN+rVV10": {"on_each_member's_sign": {"agree": 3, "disagree": 0}, "on_each_pair's_order": {"agree": 2, "disagree": 0, "too_close_to_tell": 1}, "mean_difference": 0.107, "mean_absolute_difference_as_percent_of_the_mean_size": 14.2, "mean_absolute_difference_in_changes_between_members_as_percent_of_their_mean_size": 16.7}, "RPBE against r²SCAN+rVV10": {"on_each_member's_sign": {"agree": 3, "disagree": 0}, "on_each_pair's_order": {"agree": 2, "disagree": 0, "too_close_to_tell": 1}, "mean_difference": 0.32, "mean_absolute_difference_as_percent_of_the_mean_size": 42.5, "mean_absolute_difference_in_changes_between_members_as_percent_of_their_mean_size": 0.0}}}, {"quantity": "the reaction energy, in eV", "methods_and_checks": ["Plane-wave PAW DFT on slabs in the DFT code, with no zero-point terms. A learned potential proposed the structures, r²SCAN+rVV10 converged them, and any other method is a single point on those. Where 17 saddles from the same search were set against experiments, mostly for small molecules on silicon and metals, r²SCAN+rVV10's energy from the gas was off by 0.38 eV on average (70% of their mean size), and too low in 16. Against seven measured activation energies of eliminations from silanes, halodisilanes and germanes in the gas, r²SCAN+rVV10 with zero-point terms was off by 0.18 eV on average (8%), and missed our mark on the changes between like reactions (0.28 eV off, or about 100% of their mean size). On those molecules ωB97M-V (7%) and CCSD(T) (5%) met our marks. The highest step of one atom's removal didn't predict the measured activation energies of eight whole etches of Si and SiO₂, and missed our mark. Three of those, all by halogens or their atoms, had a stage for which no path to a stable product was found, and the other five were off by 0.8 eV on average (about 80%). RPBE has no dispersion term, so can put a state that dispersion binds, as it does a large adsorbed molecule, far too high. The methods' agreement is therefore also counted without it. A value “on a cluster” is a hybrid's on the slab, corrected to the named method on a cluster that is cut from it, and so isn't independent of that hybrid's."], "members": [{"member": "amorphous SiO₂ with 4.1 OH per nm²; site 1; (*O)₃Si(OH); bond to OH", "note": "Its own record lists a doubt.", "r²SCAN+rVV10": -0.34, "CCSD(T) on a cluster": -0.34, "HSE06-D3(BJ)": -0.29, "rev-vdW-DF2": -0.3, "RPBE": -0.38, "ωB97M-V": -0.33}, {"member": "amorphous SiO₂ with 4.1 OH per nm²; site 3; (*O)₃Si(OH); bond to OH", "note": "Its own record lists a doubt.", "r²SCAN+rVV10": -0.31, "CCSD(T) on a cluster": -0.28, "HSE06-D3(BJ)": -0.29, "rev-vdW-DF2": -0.29, "RPBE": -0.39, "ωB97M-V": -0.27}, {"member": "α-cristobalite SiO₂(101) with 4.9 single silanols per nm²; site 1; (*O)₃Si(OH); bond to OH", "note": "It's to the lowest product found. The path's own is -0.26 eV in r²SCAN+rVV10.", "r²SCAN+rVV10": -0.34, "CCSD(T) on a cluster": -0.34, "HSE06-D3(BJ)": -0.32, "rev-vdW-DF2": -0.3, "RPBE": -0.43, "ωB97M-V": -0.32}], "agreement": {"margin": 0.03, "all methods but CCSD(T) on a cluster and RPBE": {"on_each_member's_sign": {"agree": 3, "disagree": 0}, "on_each_pair's_order": {"agree": 0, "disagree": 0, "too_close_to_tell": 3}}, "all methods": {"on_each_member's_sign": {"agree": 3, "disagree": 0}, "on_each_pair's_order": {"agree": 0, "disagree": 0, "too_close_to_tell": 3}}, "HSE06-D3(BJ) against r²SCAN+rVV10": {"on_each_member's_sign": {"agree": 3, "disagree": 0}, "on_each_pair's_order": {"agree": 0, "disagree": 0, "too_close_to_tell": 3}, "mean_difference": 0.03, "mean_absolute_difference_as_percent_of_the_mean_size": 9.1, "mean_absolute_difference_in_changes_between_members_as_percent_of_their_mean_size": null}, "rev-vdW-DF2 against r²SCAN+rVV10": {"on_each_member's_sign": {"agree": 3, "disagree": 0}, "on_each_pair's_order": {"agree": 0, "disagree": 0, "too_close_to_tell": 3}, "mean_difference": 0.0333, "mean_absolute_difference_as_percent_of_the_mean_size": 10.1, "mean_absolute_difference_in_changes_between_members_as_percent_of_their_mean_size": null}, "ωB97M-V against r²SCAN+rVV10": {"on_each_member's_sign": {"agree": 3, "disagree": 0}, "on_each_pair's_order": {"agree": 0, "disagree": 0, "too_close_to_tell": 3}, "mean_difference": 0.0233, "mean_absolute_difference_as_percent_of_the_mean_size": 7.1, "mean_absolute_difference_in_changes_between_members_as_percent_of_their_mean_size": null}, "CCSD(T) on a cluster against r²SCAN+rVV10": {"on_each_member's_sign": {"agree": 3, "disagree": 0}, "on_each_pair's_order": {"agree": 0, "disagree": 0, "too_close_to_tell": 3}, "mean_difference": 0.01, "mean_absolute_difference_as_percent_of_the_mean_size": 3.0, "mean_absolute_difference_in_changes_between_members_as_percent_of_their_mean_size": null}, "RPBE against r²SCAN+rVV10": {"on_each_member's_sign": {"agree": 3, "disagree": 0}, "on_each_pair's_order": {"agree": 0, "disagree": 0, "too_close_to_tell": 3}, "mean_difference": -0.07, "mean_absolute_difference_as_percent_of_the_mean_size": 21.2, "mean_absolute_difference_in_changes_between_members_as_percent_of_their_mean_size": null}}}]}